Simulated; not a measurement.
{"formula": "NaPbAcCl6", "space_group": "P4_2nm", "property": "orbital make-up of the electronic states", "method": {"name": "r²SCAN+rVV10, with Löwdin's projections of the states", "program": "our DFT code", "known_error": "In our tests on 61 crystals, our DFT code and VASP agreed within 0.05 eV on a centre and 1 point on a share nine times in ten, but another choice of orbitals often changes a share by 10 to 60% of itself, and typically moves a centre by 0.1 eV, or by 0.3 for an early metal's d and 0.7 for a metal's p."}, "notes": ["Our DFT code projects the states on free atoms' orbitals, made orthogonal by Löwdin's method, and our own script averages over energy, so counts and shares are approximate.", "A shell's centre is the mean energy of the middle 80% of its filled states, over all its element's atoms, and its marks are the means around their 10% and 90% points. Its count includes its share of the bonds, so a formally empty shell has one too.", "Energies are from the valence-band top, and states are counted down to −12 eV, or −17 for Pb 6s, Pb 6p, Ac 6d and Cl 3p. A shell may have gaps between its marks, so its centre is a mean and needn't be a level. Weight in a distant band can pull a mark far out, and the centre too.", "The shares of the highest filled and the lowest empty state are means over any states that are degenerate with them. Those within 0.3 eV can differ, since a flatter band nearby can outweigh that state.", "The rest of the states lies in shells that aren't named, such as most elements' outer s, or in no orbital, as between the atoms. Most metals' empty p shells aren't projected on, so their neighbours' counts and shares take in part of that weight.", "The d shell of Ac is wide enough to take in part of the neighbours' states, so its weight in the filled states can be too high.", "The f shell of Ac is empty in the free atom, so its count is mixed in from other states, and its weight in the filled states depends much on the projection.", "These states are calculated without spin–orbit coupling, which would split Pb 6p.", "The remaining notes are on the crystal's structure and ground state.", "Without spin–orbit coupling, the gap in r²SCAN+rVV10 of a halide of Tl or Pb is typically about 10% too narrow.", "With spin–orbit coupling a gap in r²SCAN+rVV10 is usually too narrow, so it needn't be nearer the real one than the gap without."], "values": {"filled_shells": {"Pb 6s": {"electrons_per_atom": 2.0, "centre_eV": -5.51, "lower_mark_eV": -7.0, "upper_mark_eV": -0.1}, "Pb 6p": {"electrons_per_atom": 1.2, "centre_eV": null, "lower_mark_eV": null, "upper_mark_eV": -1.8}, "Ac 6d": {"electrons_per_atom": 1.5, "centre_eV": null, "lower_mark_eV": null, "upper_mark_eV": -1.2}, "Ac 5f": {"electrons_per_atom": 0.4, "centre_eV": -1.34, "lower_mark_eV": -2.5, "upper_mark_eV": -0.7}, "Cl 3p": {"electrons_per_atom": 5.5, "centre_eV": -1.51, "lower_mark_eV": -2.6, "upper_mark_eV": -0.8}}, "shares_within_0.3_eV_of_the_valence_band_top_percent": {"Cl 3p": 74, "Pb 6s": 20, "Ac 6d": 2, "Ac 5f": 1, "the rest": 2}, "shares_within_0.3_eV_of_the_conduction_band_bottom_percent": {"Pb 6p": 65, "Ac 6d": 13, "Cl 3p": 9, "Ac 5f": 1, "the rest": 11}, "shares_of_the_highest_filled_state_percent": {"Cl 3p": 75, "Pb 6s": 20, "Ac 6d": 2, "Ac 5f": 1, "the rest": 1}, "shares_of_the_lowest_empty_state_percent": {"Pb 6p": 62, "Ac 6d": 14, "Cl 3p": 8, "Ac 5f": 1, "the rest": 14}}, "structure": {"cell": {"a": 6.617, "c": 13.128}, "sites": [["Na", "2a", 0, 0, 0], ["Pb", "2a", 0, 0, 0.3343], ["Ac", "2a", 0, 0, 0.6668], ["Cl", "4c", 0.1939, 0.1939, 0.8381], ["Cl", "4c", 0.1926, 0.1926, 0.1619], ["Cl", "4c", 0.2021, 0.2021, 0.5006]], "relaxed_in": "r²SCAN+rVV10", "starting_structure": "a calculated one from the Alexandria database"}, "ground_state": {"method": "r²SCAN+rVV10", "program": "our DFT code", "energy_above_hull_meV_per_atom": 109, "magnetic_order": "none"}, "notes_on_the_results": {"notes": ["Part of Pb 6p lies far down, among the s bands, which pull its lower mark down to −14.0 eV, and can pull its centre too, which comes out at −4.05 eV, so neither is given as a value.", "Part of Ac 6d lies far down, among the s bands, which pull its lower mark down to −13.8 eV, and can pull its centre too, which comes out at −4.29 eV, so neither is given as a value."]}, "run_times": {"this_property": ["Our DFT code, r²SCAN+rVV10 single point with density of states (18 atoms, 48 k-points, 405-point k-mesh for the density of states): 74 s on 16 vCPUs (Intel Xeon)."]}}